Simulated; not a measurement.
{"material": "amorphous Sn₇₁In₂₉ oxide", "nominal_atomic_percent": {"In": 10.16, "O": 64.97, "Sn": 24.87}, "how_its_cells_were_made": "The learned potential PET-MAD-S 1.6 cooled 6 melts of about 99 atoms (starting temperature 3400 to 4300 K) at 75 to 95 K/ps, with its pressure corrected to DFT's, to 45% of their starting temperature, and then to 300 K in a few ps. VASP, in r²SCAN+rVV10 without spin, then relaxed each glass's atoms and volume at 0 K. Springs kept the hot anions from pairing. So fast a quench leaves more disorder than a real glass has, and the composition may really crystallise or unmix.", "cell": "Number 3 of 6. One cell's values scatter about the glass's.", "atoms_in_the_cell": {"In": 10, "O": 65, "Sn": 25}, "structure": {"method": "A learned potential's quench, last relaxed in r²SCAN+rVV10 by our DFT code.", "cubic_cell_side_angstrom": 10.846, "positions_angstrom": {"In": [[9.15, 10.21, 5.41], [4.89, 7.86, 1.82], [9.95, 6.77, 0.26], [6.6, 4.97, 0.81], [1.11, 2.83, 10.67], [7.22, 7.62, 9.91], [9.8, 4.59, 3.27], [4.08, 5.91, 9.57], [2.1, 6.41, 4.88], [3.1, 10.68, 2.08]], "O": [[3.9, 2.32, 8.37], [5.12, 4.7, 7.94], [6.68, 3.45, 4.45], [2.41, 8.26, 5.86], [4.1, 3.69, 5.2], [5.17, 9.62, 5.95], [2.45, 5.52, 6.69], [6.26, 1.81, 7.35], [5.9, 7.76, 8.15], [5.59, 6.7, 10.77], [9.07, 2.18, 7.38], [10.1, 3.49, 10.1], [9.14, 8.38, 9.81], [8.22, 7.27, 6.69], [5.42, 3.64, 2.25], [10.58, 1.02, 5.42], [1.5, 9.58, 1.3], [7.78, 10.17, 7.18], [3.3, 5.49, 3.36], [9.55, 0.68, 9.93], [0.14, 5.5, 4.83], [4.36, 10.35, 8.82], [4.26, 9.64, 0.65], [2.07, 2.55, 6.29], [4.32, 9.27, 3.45], [6.74, 8.88, 1.48], [1.08, 6.97, 0.15], [10.18, 5.87, 9.22], [7.83, 0.97, 1.35], [3.28, 1.84, 2.49], [1.12, 2.96, 3.73], [8.07, 3.62, 1.58], [0.3, 7.22, 7.11], [2.56, 7.36, 8.85], [5.0, 4.08, 10.47], [10.67, 2.0, 1.4], [0.01, 5.2, 1.67], [4.12, 0.83, 4.86], [7.48, 5.68, 8.98], [8.04, 6.49, 0.92], [6.92, 9.95, 9.7], [7.43, 0.89, 4.76], [1.61, 9.8, 9.33], [7.89, 4.43, 6.75], [9.74, 8.1, 1.99], [2.28, 10.64, 6.92], [10.38, 9.94, 7.36], [5.75, 0.64, 2.59], [1.77, 10.48, 3.81], [10.77, 4.18, 7.4], [1.56, 7.42, 3.1], [6.08, 6.35, 2.7], [5.48, 1.58, 10.77], [2.75, 1.44, 10.78], [7.53, 9.04, 4.16], [7.62, 3.13, 9.7], [2.45, 4.52, 9.06], [9.87, 10.58, 3.2], [5.49, 6.18, 5.5], [2.46, 4.09, 0.92], [10.37, 8.56, 4.83], [1.09, 1.76, 8.72], [3.34, 6.98, 0.82], [8.57, 6.19, 3.94], [9.08, 2.71, 3.83]], "Sn": [[3.2, 9.94, 5.24], [3.39, 3.86, 7.16], [5.24, 4.94, 3.99], [0.35, 9.05, 2.97], [7.91, 7.65, 2.7], [10.68, 1.5, 3.39], [0.2, 2.18, 6.99], [7.16, 2.26, 2.87], [9.0, 4.31, 8.55], [7.58, 2.53, 6.06], [2.32, 8.49, 10.64], [5.77, 2.78, 9.02], [6.64, 6.09, 7.1], [2.88, 2.34, 4.41], [2.78, 0.67, 8.8], [9.72, 6.82, 5.58], [6.21, 10.67, 0.64], [8.96, 2.17, 0.22], [1.28, 8.94, 7.47], [5.98, 10.33, 4.23], [5.9, 9.77, 7.8], [1.9, 5.86, 1.77], [9.0, 10.08, 8.82], [1.07, 5.74, 8.24], [4.04, 2.8, 0.91]]}}, "density": {"method": "The volume that VASP's r²SCAN+rVV10 gave after the learned potential's quench.", "known_error": "It was 4% from the measured density (root mean square) in 45 oxide glasses and dense films.", "g_per_cm3": 6.71}, "thermal_conductivity": {"method": "Calculated by the harmonic theory of Allen and Feldman, in r²SCAN+rVV10 without spin, by our plane-wave PAW DFT code. That relaxed the cell's atoms again at its volume, to 0.003 eV/Å, and found its force constants by perturbation theory, at 500 eV and Γ. They were interpolated to 4×4×4 wavevectors, with the long-ranged forces of the Born charges. A mode's diffusivity sums its couplings to the others by the heat flux, and we gave that sum's delta function a Gaussian's standard deviation of 1.1 meV, which is four spacings of the lower half of the modes. The modes have Bose–Einstein statistics, and the structure is frozen at every temperature. Anharmonicity, the long free paths of sound waves, any electrons' heat and a film's interfaces are left out.", "known_error": "It usually reads low, and it failed its check on films. For about 55 bulk oxide glasses at room temperature, it gave a median 0.8 of the measured value, and 0.65 to 1.1 for eight in ten. About a quarter of those were measured as diffusivities, which we multiplied by our own heat capacities. For 19 oxide and nitride films the median was 0.8 too, but that range was 0.5 to 1.6, and it predicted the changes between one laboratory's films no better than assuming none. In–Zn and In–Ga–Zn oxides read 0.45 to 0.75, and no oxide of Hf or Zr could be checked. Other temperatures are nearly unchecked, and the cold values can be much lower still, as Si₃N₄'s was at 100 K.", "at_300_k_w_per_m_k": 0.811, "along_x_y_and_z_at_300_k_w_per_m_k": [0.827, 0.763, 0.844], "by_temperature_w_per_m_k": {"100 K": 0.435, "150 K": 0.581, "200 K": 0.685, "250 K": 0.759, "300 K": 0.811, "400 K": 0.876, "500 K": 0.912, "600 K": 0.933}}, "dielectric_response": {"method": "Perturbation theory in r²SCAN+rVV10 by our DFT code, on a shifted 2×2×2 mesh, with the ions' part from the harmonic modes at Γ. One soft mode can dominate that part in a cell.", "known_error": "These weren't themselves checked against measurements. In 356 oxide cells both constants were a median 2% above those of a method in VASP, whose static constant erred by about 25% against measured oxides. That one was 1.6 to 1.8 times too high for five of nine films with much La or Zr, and only 0.4 to 0.6 of the four highest measured constants, those of Nb₂O₅, SrTa₂O₆, LaLuO₃ and a bismuth borate.", "electronic_dielectric_constant": 4.34, "static_dielectric_constant": 18.1, "mean_born_charges_e": {"In": 3.38, "O": -2.1, "Sn": 4.12}}, "run_times": ["r²SCAN+rVV10 relaxation, perturbation theory with a field and Allen–Feldman sums in our DFT code (100 atoms): 657 s on 16 vCPUs (AMD EPYC)."]}